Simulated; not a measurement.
{"formula": "PbHg2Cl6", "space_group": "P-1", "property": "band gap", "method": {"name": "HSE06, without phonons or spin–orbit coupling, but for the values that name the coupling", "program": "dft", "known_error": "In our tests on 150 semiconductors to which it gave 1 to 4 eV, HSE06 missed the measured gap by 0.3 eV on average, and was up to about 1 eV too narrow in ionic ones."}, "notes": ["HSE06's band edges were sought on its k-mesh, at points where the ground state's bands lie at or near their edges, and where its own levels pointed to a narrower gap. So a place that symmetry doesn't fix is usually taken from those bands, and is only rough.", "The change that spin–orbit coupling makes to the gap is from HSE06 made self-consistent with it.", "In our tests on five halides of Tl or Pb, HSE06's gap with the coupling was 0.4 to 1.0 eV narrower than the measured one.", "Coordinates of k are in the reciprocal axes of the conventional cell."], "values": {"band_gap_eV": 3.57, "gap_type": "indirect", "valence_top_at": "zone-boundary point k = (0.5, 0, 0)", "conduction_bottom_at": "zone-boundary point k = (0, 0, 0.5)", "least_direct_gap_eV": 3.86, "least_direct_gap_at": "near k = (0.14, 0.19, −0.17)", "band_gap_with_spin_orbit_eV": 3.44, "least_direct_gap_with_spin_orbit_eV": 3.75}, "structure": {"cell": {"a": 4.076, "b": 6.591, "c": 9.797, "alpha": 75.34, "beta": 94.68, "gamma": 84.52}, "sites": [["Pb", "1a", 0, 0, 0], ["Hg", "2i", 0.3465, 0.3857, 0.3391], ["Cl", "2i", 0.0843, 0.4354, 0.8397], ["Cl", "2i", 0.2098, 0.7541, 0.4828], ["Cl", "2i", 0.5228, 0.0824, 0.1828]], "relaxed_in": "r²SCAN+rVV10", "starting_structure": "a calculated one from the Alexandria database"}, "ground_state": {"method": "r²SCAN+rVV10", "program": "dft", "energy_above_hull_meV_per_atom": 50, "band_gap_eV": 2.83, "band_gap_with_spin_orbit_eV": 2.74, "magnetic_order": "none"}, "run_times": {"this_property": ["HSE06 single point with band energies, 2 runs (9 atoms): 10 s (20 k-points, bands at 3 k-points) and 23 s (48 k-points, bands at 6 k-points) on 16 vCPUs (Intel Xeon).", "HSE06+SOC single point with band energies (9 atoms, 20 k-points, bands at 3 k-points): 77 s on 16 vCPUs (Intel Xeon).", "Together these used 29 vCPU-minutes."]}}